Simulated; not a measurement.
{"formula": "Sc2MnPd5", "space_group": "Pbam", "property": "magnetic moments under pressure", "method": {"name": "r²SCAN, from cells of slightly less and more volume with the shape and atoms relaxed, at 0 K", "program": "dft", "known_error": "In our tests of r²SCAN on three strongly magnetic metals, the net moment's fall with pressure was within 12% of the measured one in two of them, but three times too small in YFe₂, and in 29 crystals whose d ln m/d ln V was 1 or more, another meta-GGA found no magnetic order in half, and typically differed by a factor of two in the rest."}, "notes": ["The remaining notes are on the crystal's structure and ground state.", "r²SCAN can give a metal moments that are too large, or that the real one lacks, and can choose the wrong order."], "structure": {"cell": {"a": 5.576, "b": 11.088, "c": 4.108}, "sites": [["Sc", "4g", 0.197, 0.3612, 0], ["Mn", "2b", 0, 0, 0.5], ["Pd", "2d", 0, 0.5, 0.5], ["Pd", "4g", 0.207, 0.1124, 0], ["Pd", "4h", 0.0515, 0.7544, 0.5]], "relaxed_in": "r²SCAN", "starting_structure": "a guess, made by putting other elements into another crystal's structure, and relaxing or resizing it with learned potentials"}, "values": {"log_moment_slope_with_log_volume": 0.17, "hydrostatic_bulk_modulus_GPa": 144}, "ground_state": {"method": "r²SCAN", "program": "dft", "energy_above_hull_meV_per_atom": 0, "magnetic_order": "ferromagnetic"}, "notes_on_the_results": {"notes": ["With 2% less and more volume (steps of 0.02 in ln V), and the shape and atoms relaxed, in the same magnetic order, the pressure changes by +3.02 and −2.75 GPa, which is a bulk modulus of 144 GPa. Each 1% of volume changes a by 0.32%, b by 0.32% and c by 0.35%.", "The integral of the spin density's size, which is 0.63 μB per atom, changes by −0.35% when squeezed and by +0.33% when stretched, so d ln m/d ln V is 0.17. The net moment changes by −0.012 and +0.010 μB per formula unit."]}, "run_times": {"this_property": ["r²SCAN relaxation in a fixed cell, 8 runs (16 atoms, 378 k-points, spin-polarised): from 35 s to 2.2 min (both of those: 3 steps) on 16 vCPUs, summing to 8.9 min."]}}